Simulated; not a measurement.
{"step": "N–H + H′₂ → N–H′ + HH′", "site": "a dangling bond on N, backed by three Ga", "place": "1.0 Å into the GaN from interface 2, the N face, (000-1), of GaN under Al₂O₃", "stack": "Al₂O₃ on GaN(0001)", "series": ["the step X–H + H′₂ → X–H′ + HH′ (X is the site's own atom), at the dangling bonds in a stack of Al₂O₃ on GaN(0001)", "X–H + H′₂ → X–H′ + HH′ (X is the site's own atom), at the dangling bond that H166 leaves in a stack of Al₂O₃ on Al₀.₂₅Ga₀.₇₅N(0001), and in stacks of the same bonding, by the channel's share of Al"], "model": "The clean cell has 285 atoms and is 11.5 × 11.5 Å in the plane. It repeats 13 Å of GaN and 11 Å of amorphous Al₂O₃, with no vacuum. The cell is a periodic stack of 13 Å of GaN(0001), at its own r²SCAN lattice in the plane, and 11 Å of amorphous Al₂O₃, of about 3.2 g/cm³. The channel's two faces have 14 Ga–O, 12 N–Al, 3 N–H and 1 Ga–H bonds. The film has just enough oxygen to close every shell. The learned potentials NEP89 and PET-MAD melted the film and cooled it over about 110 ps, with restraints that kept the faces' chosen bonds, the layers and a small dipole, and hindered its crystallising. It was chosen from several such quenches for a clean gap and a weak field in the channel, in r²SCAN. r²SCAN made and undid 24 defects in it, to let it settle, and relaxed its atoms and its period. A real interface has many local structures, and this is only one model. The disorder of so small a cell leaves a built-in field of about 0.9 V/nm in the film, in HSE06, which shifts its levels with depth. The Al₂O₃ has partly ordered, following the crystal, with its O in five planes, so it is no true glass, though its band edges are taken as the glass's.", "method": "Plane-wave PAW DFT in our DFT code, with waves that fade out about a cutoff of 510 eV and end at 561, the one k-point (¼, ¼, ¼) and 0.01 eV of Gaussian smearing. A model of springs sketched routes for this step, with its possible partners and the sides from which they meet. PET-MAD and another learned potential followed those, and proposed 2 routes. The meta-GGA r²SCAN took a single point at each one's top, and relaxed the ends of each, with all atoms free in a fixed lattice. It ran a climbing-image nudged elastic band of five inner images on 1 of them. The screened hybrid HSE06 then relaxed that route's ends and band again. The values in the double range-separated hybrid HISS are single points on HSE06's structures. The values in r²SCAN+rVV10 and the GGA RPBE are single points on r²SCAN's structures. The periodic images of each stage's fitted dipole are removed by this study's own model of layered dielectrics. Every functional's start, top and end were solved with a search for lower electronic states. This is one step at one site of one model, and another mechanism can be lower. The energies have no vibrations, tunnelling or temperature.", "known_errors": "Against 10 measured activation energies of H₂'s reaction with dangling bonds and of the H's loss, with zero-point terms, HSE06 was 0.35 eV off on average (16% of their size). That missed our marks, but beat predicting no change between like cases. The others' mean misses were: HISS 0.36 eV (17%), r²SCAN 0.39 eV (18%). At the Si and Ge of a channel, its barriers counted from H₂ in the gas were on average 0.33 eV too low (21%), and its energies to free an H atom 0.48 eV too high (18%). Some of the measured barriers count from H₂ dissolved in the oxide, which could move that first error by 0.1 eV (6%) either way. Those are all in Si, SiGe, SiC or SiO₂, and no other material's, passivant's or step's energy was checked. In 162 cases drawn at random, a wider search from another seed found a top over 0.1 eV lower in r²SCAN for 11, by up to 1.05 eV (65% of its barrier). In 124 cases, VASP's r²SCAN barrier on the same structures differed by 0.01 eV on average (0.9%).", "conventions": "The reaction energy is the end's less the start's. Each is this route's own local minimum, with the reactants or the products side by side, and their lowest form can lie well under it. Atoms keep their numbers in the clean stack, but for added ones and the site's own H, which follow those, and z runs across the layers. Each near atom is given in one periodic image, so a bond may cross the cell's edge. An IAO charge is an atom's charge in our DFT code's intrinsic atomic orbitals.", "bonds_in_HSE06": {"broken": ["N1–H286", "H287–H288"], "formed": ["N1–H287", "H286–H288"]}, "barrier_eV": {"HSE06": 3.2, "HISS": 3.42, "r²SCAN": 3.11, "r²SCAN+rVV10": 3.09, "RPBE": 2.93}, "reverse_barrier_eV": {"HSE06": 3.2, "HISS": 3.43, "r²SCAN": 3.11, "r²SCAN+rVV10": 3.09, "RPBE": 2.93}, "reaction_energy_eV": {"HSE06": 0.0, "HISS": 0.0, "r²SCAN": 0.0, "r²SCAN+rVV10": 0.0, "RPBE": 0.0}, "eV over the neutral passivated site alone and H₂ in the gas": {"start": {"HSE06": 0.82, "HISS": 0.76, "r²SCAN": 0.76, "r²SCAN+rVV10": 0.65, "RPBE": 1.21}, "top": {"HSE06": 4.02, "HISS": 4.18, "r²SCAN": 3.88, "r²SCAN+rVV10": 3.73, "RPBE": 4.15}, "end": {"HSE06": 0.82, "HISS": 0.75, "r²SCAN": 0.76, "r²SCAN+rVV10": 0.65, "RPBE": 1.22}}, "agreement_of_the_functionals": {"spread_of_the_barrier": "0.49 eV, or 15% of HSE06's barrier", "all_give_the_reaction_energy_one_sign": true}, "paths": {"HSE06": {"distance_along_it_angstrom": [0.0, 0.97, 1.65, 2.35, 3.5, 4.59, 5.48], "uncorrected_energy_eV": [0.0, 0.12, 0.1, 0.12, 3.2, 0.13, 0.0], "lengths_angstrom": {"N1–H286": [1.02, 1.01, 1.01, 1.02, 1.76, 2.44, 2.68], "N1–H287": [2.68, 2.59, 2.61, 2.48, 1.76, 1.02, 1.02], "H286–H288": [1.71, 1.71, 1.69, 1.62, 0.91, 0.74, 0.75], "H287–H288": [0.74, 0.74, 0.74, 0.74, 0.89, 1.65, 1.7]}}, "r²SCAN": {"distance_along_it_angstrom": [0.0, 1.06, 2.14, 3.65, 5.08, 6.18, 7.23], "uncorrected_energy_eV": [0.0, 0.01, 0.01, 3.12, 0.01, 0.04, 0.0], "lengths_angstrom": {"N1–H286": [1.02, 1.02, 1.02, 1.75, 2.66, 2.55, 2.68], "N1–H287": [2.69, 2.67, 2.67, 1.75, 1.02, 1.02, 1.02], "H286–H288": [1.72, 1.68, 1.69, 0.93, 0.74, 0.74, 0.74], "H287–H288": [0.74, 0.74, 0.74, 0.9, 1.69, 1.73, 1.71]}}}, "hydrogen's_vibrations_in_r²SCAN": {"moving_atoms_with_all_others_held": ["H286", "H287", "H288"], "harmonic_modes_per_cm": {"start": [384, 585, 640, 721, 784, 937, 998, 3336, 4320], "top": ["1851i", 375, 533, 604, 686, 998, 1527, 2530, 3268], "end": [386, 586, 641, 720, 786, 937, 997, 3337, 4320]}, "zero_point_energy_to_add_eV": {"barrier": {"H": -0.135, "D": -0.096}, "reverse_barrier": {"H": -0.136, "D": -0.096}, "reaction_energy": {"H": 0.0, "D": 0.0}}}, "rates": {"about": "Estimates as (kT/h) exp(−barrier/kT), with any zero-point term above, and with no entropy or tunnelling. They are for atoms that already lie as at that end, so the supply of a reactant isn't in them. A barrier under 0.15 eV has none, nor has a path with no top between its ends, or an end that is held or that lies over a dip. The isotope ratio is from the harmonic partition functions of the modes above. An error of 0.1 eV is a factor of 18 at 125 °C, and of 6 at 400 °C.", "forward at 125 °C": {"log10_per_second": {"HSE06": -25.9, "HISS": -28.7, "r²SCAN": -24.7, "r²SCAN+rVV10": -24.5, "RPBE": -22.5}, "spread_in_decades": 6.2, "rate_over_that_with_D_for_every_moving_H": 3.5}, "forward at 400 °C": {"log10_per_second": {"HSE06": -9.8, "HISS": -11.4, "r²SCAN": -9.1, "r²SCAN+rVV10": -9.0, "RPBE": -7.8}, "spread_in_decades": 3.6, "rate_over_that_with_D_for_every_moving_H": 2.4}, "reverse at 125 °C": {"log10_per_second": {"HSE06": -25.9, "HISS": -28.8, "r²SCAN": -24.7, "r²SCAN+rVV10": -24.5, "RPBE": -22.4}, "spread_in_decades": 6.4, "rate_over_that_with_D_for_every_moving_H": 3.5}, "reverse at 400 °C": {"log10_per_second": {"HSE06": -9.8, "HISS": -11.5, "r²SCAN": -9.1, "r²SCAN+rVV10": -9.0, "RPBE": -7.8}, "spread_in_decades": 3.7, "rate_over_that_with_D_for_every_moving_H": 2.4}}, "electrons_in_HSE06": {"gap of GaN, eV": 3.21, "start": {"iao_charges": {"H286": 0.29, "H287": 0.01, "H288": 0.01, "N1": -0.82}}, "top": {"iao_charges": {"H286": 0.28, "H287": 0.27, "H288": 0.11, "N1": -0.94}}, "end": {"iao_charges": {"H286": 0.01, "H287": 0.29, "H288": 0.01, "N1": -0.82}}}, "ends_in_HSE06": {"start": [{"atom": "H286", "bonds_angstrom": {"N1": 1.016}}, {"atom": "H287", "bonds_angstrom": {"H288": 0.745}}, {"atom": "H288", "bonds_angstrom": {"H287": 0.745}}, {"atom": "N1", "bonds_angstrom": {"H286": 1.016, "Ga16": 1.952, "Ga17": 1.954, "Ga28": 1.96}, "bond_angles_degrees": [105.1, 105.2, 105.3, 111.8, 113.7, 114.7]}], "end": [{"atom": "H286", "bonds_angstrom": {"H288": 0.745}}, {"atom": "H287", "bonds_angstrom": {"N1": 1.016}}, {"atom": "H288", "bonds_angstrom": {"H286": 0.745}}, {"atom": "N1", "bonds_angstrom": {"H287": 1.016, "Ga16": 1.952, "Ga17": 1.954, "Ga28": 1.96}, "bond_angles_degrees": [105.1, 105.2, 105.3, 111.8, 113.7, 114.7]}]}, "near_atoms_in_HSE06_angstrom": {"start": {"H288": [0.46, -0.36, 0.01], "H287": [0.17, 0.33, -0.01], "H286": [-0.12, -0.13, 1.6], "O277": [-0.99, 0.85, -1.88], "O190": [0.46, 2.34, -0.04], "O254": [1.61, -1.86, -0.23], "O210": [-2.24, -0.77, 0.08], "N1": [-0.08, -0.11, 2.62], "Al244": [-1.67, -0.88, -1.64], "O193": [-0.24, -1.83, -2.01], "Al192": [0.25, 2.12, -1.98], "Al248": [1.5, -1.5, -2.18], "Al223": [2.16, 2.23, 0.52], "Al188": [3.11, -0.99, 0.35], "Al226": [-0.96, 3.13, 0.62], "Al220": [0.86, -3.37, 0.45], "Ga17": [1.75, 0.39, 3.06], "Ga28": [-1.42, 1.21, 3.16], "Ga16": [-0.48, -1.94, 3.17], "N32": [1.71, 0.4, 5.04], "N43": [-1.39, 1.18, 5.1], "N31": [-0.49, -1.9, 5.11], "Ga46": [-0.06, -0.1, 5.72]}, "top, those over 0.1 Å from the start": {"H288": [0.0, 0.0, 0.0], "H287": [-0.06, 0.4, 0.8], "H286": [0.17, -0.45, 0.78], "O277": [-0.98, 0.76, -1.8], "O190": [0.46, 2.2, 0.01], "O254": [1.5, -1.7, -0.16], "N1": [-0.04, -0.1, 2.49], "Al244": [-1.73, -0.96, -1.68]}, "end, those over 0.1 Å from the start": {"H288": [0.16, 0.33, -0.01], "H287": [-0.12, -0.13, 1.6], "H286": [0.46, -0.36, 0.01]}}, "run_times": ["r²SCAN relaxation in our DFT code (285 atoms): 92 s on 16 vCPUs (AMD EPYC).", "r²SCAN single point with a search for lower states in our DFT code, 4 runs (285 to 287 atoms): 141 to 533 s each on 16 vCPUs (AMD EPYC, Intel Xeon).", "sketches of the reaction's routes from a model of springs: 5 s on 2 vCPUs (AMD EPYC).", "searches for saddles and their ends with a learned potential, and not DFT (287 atoms): 29 s on one shared H100.", "r²SCAN single point in our DFT code, 2 runs (287 atoms): 53 to 69 s each on 16 vCPUs (AMD EPYC).", "r²SCAN relaxation of a reaction's end in our DFT code, 4 runs (287 atoms): 169 to 330 s each on 16 vCPUs (AMD EPYC, Intel Xeon).", "search of the reaction's routes with the learned potential PET-MAD (287 atoms): 1,488 s on 16 vCPUs (AMD EPYC).", "r²SCAN elastic band in our DFT code (287 atoms): 1,061 s on 16 vCPUs (AMD EPYC).", "HSE06 relaxation in our DFT code (285 atoms): 342 s on 16 vCPUs (AMD EPYC).", "HSE06 single point with a search for lower states in our DFT code (285 atoms): 611 s on 32 vCPUs (AMD EPYC).", "HSE06 relaxation of a reaction's end in our DFT code, 2 runs (287 atoms): 495 to 769 s each on 16 vCPUs (Intel Xeon).", "HSE06 elastic band in our DFT code (287 atoms): 4,419 s on 32 vCPUs (AMD EPYC).", "HSE06 single point with a search for lower states in our DFT code, 3 runs (287 atoms): 39 to 41 s each on one H100.", "HISS single point with a search for lower states in our DFT code, 3 runs (287 atoms): 59 to 66 s each on one H100.", "HISS single point with a search for lower states in our DFT code (285 atoms): 607 s on 32 vCPUs (AMD EPYC).", "RPBE single point with a search for lower states in our DFT code, 4 runs (285 to 287 atoms): 93 to 323 s each on 16 vCPUs (AMD EPYC, Intel Xeon).", "r²SCAN+rVV10 single point with a search for lower states in our DFT code, 4 runs (285 to 287 atoms): 176 to 280 s each on 16 vCPUs (AMD EPYC, Intel Xeon, Intel Xeon 6975P-C).", "r²SCAN displacements of hydrogen in our DFT code, 3 runs (287 atoms): 663 to 939 s each on 16 vCPUs (AMD EPYC, Intel Xeon)."]}